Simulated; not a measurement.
{"formula": "Sr10MnRu4O20", "space_group": "I4/mmm", "property": "a calculation that gave no result", "of": {"calculation": "the analysis of the shells"}, "method": {"name": "the analysis of the shells, for the crystal as relaxed in r²SCAN+U (U = 1.7 eV on Mn)", "program": "dft"}, "notes": ["The remaining notes are on the crystal's structure and ground state.", "r²SCAN+U can choose the wrong magnetic order, or give one to a crystal that really has none."], "caution": "The crystal's structure or ground state is in some doubt; see the notes after the results.", "structure": {"cell": {"a": 3.876, "c": 63.222}, "sites": [["Sr", "4e", 0, 0, 0.069], ["Sr", "4e", 0, 0, 0.1285], ["Sr", "4e", 0, 0, 0.2708], ["Sr", "4e", 0, 0, 0.3298], ["Sr", "4e", 0, 0, 0.4726], ["Mn", "2a", 0, 0, 0], ["Ru", "4e", 0, 0, 0.1997], ["Ru", "4e", 0, 0, 0.401], ["O", "4c", 0, 0.5, 0], ["O", "4e", 0, 0, 0.0308], ["O", "4e", 0, 0, 0.1672], ["O", "4e", 0, 0, 0.2323], ["O", "4e", 0, 0, 0.3683], ["O", "4e", 0, 0, 0.433], ["O", "8g", 0, 0.5, 0.0992], ["O", "8g", 0, 0.5, 0.1997]], "relaxed_in": "r²SCAN+U (U = 1.7 eV on Mn)", "starting_structure": "a calculated one from the Materials Project"}, "ground_state": {"method": "r²SCAN+U", "program": "dft", "energy_above_hull_meV_per_atom": 6, "magnetic_order": "ferrimagnetic", "kind_of_order_is_decided_in_this_method": false}, "notes_on_the_results": {"notes": ["The DFT code has no result, since this run didn't finish.", "The remaining notes are on the crystal's structure and ground state.", "The magnetic order is undecided, since the lowest states are too close to rank with confidence.", "In its magnetic order, a distortion strains the crystal by up to 0.5% and shifts atoms by up to 0.03 Å, which is averaged out in the structure that is given.", "The crystal comes out as a metal with its U, which suits insulators: a U favours moments, and an order of charges or orbitals that would open a gap can be missed.", "The ground state leaves out spin–orbit coupling, which is strong on Ru, and can change or remove the moments, and with them the order and any gap."]}, "run_times": {"this_calculation": ["r²SCAN+U single point with density of states, out of memory (140 atoms, 243 k-points, 1,445-point k-mesh for the density of states, spin-polarised): 1.8 min on 32 vCPUs (AMD EPYC)."]}}